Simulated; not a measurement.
{"subject": "Diffusion of one Co adatom on monolayer h-BN", "series": ["Adatoms on monolayer h-BN, in which the adatom changes", "Co adatoms on free-standing monolayers, in which the monolayer changes"], "substrate": "The cell has B₂₅N₂₅ and one adatom, in 12.50 × 12.50 Å at 60°, and is 15.5 Å high. The sheet is free-standing, with no atom held, and its unstrained r²SCAN+rVV10 lattice constant is 2.499 Å. The clean slab was relaxed in each semilocal method, also from one random shake, which found nothing lower by over 0.02 eV.", "method": {"r²SCAN+rVV10": "Plane-wave PAW in the DFT code, with a cutoff of 510 eV (the middle of a smooth one), 2 × 2 k-points centred on Γ, Gaussian smearing of 0.01 eV extrapolated to zero, and a dipole correction. Spin is collinear, with a free moment. Each site and saddle is converged to 0.03 eV/Å on DFT's own forces, and each saddle's DFT curvature along its path is negative or nearly zero, unless a doubt says otherwise. Forces had an SCF tolerance of 1e-6 eV an atom, which is looser than the default. Each energy had the default, and the program's search for lower electronic states.", "rev-vdW-DF2": "Converged in the same way at its own lattice constant (+0.4%), with a cutoff of 510 eV. Its points began at r²SCAN+rVV10's, and it had no search of its own for other sites or paths.", "PBEsol": "Converged in the same way at its own lattice constant (+0.2%), with a cutoff of 510 eV. Its points began at r²SCAN+rVV10's, and it had no search of its own for other sites or paths.", "HSE06+D3(BJ)": "Single points on r²SCAN+rVV10's structures, at 510 eV, with the search for lower electronic states. D3 has its published weights, under which its coefficients can jump along a path, so the barriers are HSE06's without it. Only each route's highest saddle was repeated.", "search": "The learned potential PET-OMat-S v1.0.0, corrected to this case's 35 r²SCAN+rVV10 points, proposed the structures. From 6 unlike places it found 2 sites and traced 2 paths between sites. Exchange with the surface's atoms isn't covered. Every energy here is DFT's, but which sites a saddle joins, and the stability of each point in other directions, rest on that corrected potential.", "left_out": "The energies have no zero-point or thermal part, and no spin–orbit coupling. The cell is neutral, and the surface has no defects but those named."}, "known_errors": ["Against 87 measured barriers on flat faces, mostly of metals, r²SCAN+rVV10's median error is 26% (0.08 eV), more often too high than too low, which misses our mark of 20%. Between cases that share an adatom or a substrate and differ by over 0.1 eV, it has the right order in 169 of 186 pairs, with a mean error of 47% of the mean difference. The measurements have errors too, and those of different laboratories sometimes differ severalfold. Only 9 of them aren't on metals (Ge(001), Si(001), TiO2(110), graphene), and there the median error is 31% (0.09 eV), or 26% in PBEsol.", "Against 26 measured adsorption energies of metal atoms, nearly all on metals, r²SCAN+rVV10's median error is 26% (0.53 eV; always guessing the measured median gives 15%), and it binds too strongly in 21. That misses our mark of 10%.", "A harder search from other starts, begun on another potential, was made for 10 random cases of this sort. It changed 1 of 8 barriers by over 0.03 eV (+0.03 eV), and 1 more had a value in only one of the searches. Rearranged structures are only met by chance, and it met one over 0.1 eV below the usual search's lowest in none of those cases. In one its lowest site was 0.4 eV (15%) higher.", "In 5 random cases on sheets, a wider cell changed barriers by a mean of 0.01 eV (2% of their mean size) and at most 0.02 eV, and adsorption energies by a mean of 0.03 eV (1% of their mean size) and at most 0.08 eV. In 1 case the larger cell gave no barrier."], "meanings": "An adsorption energy is from the clean slab and the free atom, and is negative where the atom binds. A barrier for hopping is the highest saddle on the lowest route that was found from the adatom's lowest site to a copy of it, less that site's energy. A structure counts as rearranged, and not as a site, if an atom of the slab has left its place, or if the adatom lies over 2 Å below where it would touch the slab from above (by covalent radii).", "energies_eV": {"barrier for hopping, in the easiest direction": {"r²SCAN+rVV10": 0.135, "HSE06": 0.022}, "adsorption energy": {"r²SCAN+rVV10": -0.75, "HSE06+D3(BJ)": -0.174}}, "agreement_between_methods": ["The barrier for hopping spans 0.242 eV among these 4 methods, or 180% of their mean size.", "The adsorption energy spans 0.725 eV among these 4 methods, or 121% of their mean size.", "They agree on the sign of each energy that more than one of them gives."], "rates_per_second": {"about": "At 25, 100, 250 and 400 °C, for crossing one copy of that saddle from the site that its barrier counts from, by transition-state theory with no tunnelling or recrossing. Every method takes r²SCAN+rVV10's prefactors, which treat the adatom alone, on a held slab, as a quantum harmonic oscillator. The prefactors haven't been checked against measurements, and an error of 0.1 eV in a barrier changes a rate 49-fold at 25 °C and 5.6-fold at 400 °C.", "hopping, in the easiest direction": {"prefactor": "4.0e12, 4.0e12, 4.0e12, 3.9e12 (from vibrations of 2.0, 2.0 and 4.3 THz at the site, and 1.0 and 4.4 THz across the saddle)", "note": "The barrier is under 3 kT from 25 °C in HSE06, and from 250 °C in r²SCAN+rVV10 and rev-vdW-DF2. The motion is then no longer by separate hops, and the rate is only a scale.", "r²SCAN+rVV10": "2.1e10, 6.0e10, 2.0e11, 3.9e11", "rev-vdW-DF2": "4.0e10, 1.0e11, 2.9e11, 5.2e11", "PBEsol": "1.4e8, 1.1e9, 1.1e10, 4.2e10", "HSE06": "1.7e12, 2.0e12, 2.4e12, 2.7e12", "fastest_over_slowest": "1.2e4, 1.9e3, 2.1e2, 65"}}, "routes_in_r²SCAN+rVV10": {"barrier for hopping, in the easiest direction": "Routes of this height span the whole plane. On the corrected potential one of them has 1 move, of 2.5 Å, and advances by (1.2, 2.2) Å."}, "sites_and_saddles_in_r²SCAN+rVV10": {"lowest site": {"place": "a hexagon's centre", "nearest_neighbours_A": "3 B at 2.34, 1 N at 2.34, 2 N at 2.35", "height_over_the_clean_slab's_outermost_atom_A": 1.8, "most_displaced_atom_of_the_slab": "N, by 0.05 Å", "adatom's_Bader_charge_e": 0.12, "adatom's_Hirshfeld_moment_muB": 2.78, "cell's_moment_muB": 3.0, "highest_filled_and_lowest_empty_level_at_the_sampled_k_points_from_the_vacuum_eV": {"r²SCAN+rVV10": [-4.1, -2.25], "HSE06+D3(BJ)": [-4.02, -2.02]}, "atoms_around_the_adatom_A": "Co 0.00 0.00 0.00; B -1.26 0.73 -1.83; B 0.00 -1.46 -1.83; B 1.27 0.73 -1.83; N -1.25 -0.72 -1.85; N 0.00 1.45 -1.85; N 1.25 -0.72 -1.85; B -2.51 -1.45 -1.81; B 0.00 2.90 -1.80; B 2.51 -1.45 -1.81; N -2.51 1.45 -1.83; N 0.00 -2.89 -1.83; N 2.51 1.45 -1.83"}, "saddle of the hop": {"energy_over_the_lowest_site_eV": 0.135, "place": "0.3 Å from a bond's middle", "nearest_neighbours_A": "1 B at 2.13, 1 N at 2.33", "height_over_the_clean_slab's_outermost_atom_A": 2.09, "most_displaced_atom_of_the_slab": "N, by 0.02 Å", "adatom's_Bader_charge_e": 0.1, "adatom's_Hirshfeld_moment_muB": 2.81, "cell's_moment_muB": 3.0, "highest_filled_and_lowest_empty_level_at_the_sampled_k_points_from_the_vacuum_eV": {"r²SCAN+rVV10": [-4.37, -2.64], "HSE06+D3(BJ)": [-4.29, -2.36]}, "adatom's_rough_share_of_the_motion_along_the_path": 0.93, "atoms_around_the_adatom_A": "Co 0.00 0.00 0.00; B -0.39 -0.22 -2.08; N 0.87 0.51 -2.10; N -0.38 -1.67 -2.11; N -1.64 0.51 -2.11; B 2.13 -0.22 -2.09; B 0.87 1.96 -2.09; B 0.87 -2.39 -2.10; B -1.64 1.95 -2.10; N 2.12 -1.66 -2.11; N -0.38 2.67 -2.11; B -1.64 -2.39 -2.09; B -2.89 -0.22 -2.09; N -2.88 -1.66 -2.09; N 3.37 0.50 -2.09; N 2.12 2.67 -2.09"}, "other site 1": {"energy_over_the_lowest_site_eV": 0.154, "place": "the site above N", "nearest_neighbours_A": "1 N at 2.13, 2 B at 2.62, 1 B at 2.63", "height_over_the_clean_slab's_outermost_atom_A": 2.25, "most_displaced_atom_of_the_slab": "N, by 0.12 Å", "adatom's_Bader_charge_e": 0.06, "adatom's_Hirshfeld_moment_muB": 2.88, "cell's_moment_muB": 3.0, "highest_filled_and_lowest_empty_level_at_the_sampled_k_points_from_the_vacuum_eV": {"r²SCAN+rVV10": [-4.37, -2.41]}, "atoms_around_the_adatom_A": "Co 0.00 0.00 0.00; N 0.01 0.00 -2.13; B 0.00 1.46 -2.18; B -1.26 -0.74 -2.18; B 1.27 -0.74 -2.18; N -1.25 2.16 -2.23; N -2.50 0.00 -2.23; N 1.26 2.16 -2.23; N -1.25 -2.17 -2.23; N 2.51 0.00 -2.24; N 1.26 -2.17 -2.23; B -2.50 1.44 -2.24; B 2.51 1.44 -2.24; B 0.01 -2.89 -2.24"}}, "clean_surface": {"band_edges_on_a_Γ_centred_3x3_mesh_from_the_vacuum_eV": {"r²SCAN+rVV10": [-6.04, -0.84], "HSE06+D3(BJ)": [-6.57, -0.9]}, "the_same_at_the_k_points_of_the_adatom's_runs,_which_can_miss_the_edges": {"r²SCAN+rVV10": [-6.23, -0.84], "HSE06+D3(BJ)": [-6.77, -0.9]}}, "free_atom": {"moment_muB": {"r²SCAN+rVV10": 3.0, "rev-vdW-DF2": 3.0, "PBEsol": 3.0, "HSE06+D3(BJ)": 3.0}}, "run_times": ["r²SCAN+rVV10 scan of a sheet's lattice constant in the DFT code (2 atoms): 7 s on 8 vCPUs (AMD EPYC).", "r²SCAN+rVV10 relaxation of a clean slab (50 atoms): 38 s on 16 vCPUs (AMD EPYC).", "search for sites and paths on the learned potential PET-OMat-S v1.0.0 (51 atoms): 68 s on 8 vCPUs (AMD EPYC).", "r²SCAN+rVV10 single points that steer the search in the DFT code, 5 runs (51 atoms): 62 to 233 s each on 16 vCPUs (AMD EPYC, Intel Xeon).", "search for sites and paths on the learned potential PET-OMat-S v1.0.0, corrected to the DFT points so far, 6 runs (51 atoms): 50 to 212 s each on 8 vCPUs (AMD EPYC, Intel Xeon).", "r²SCAN+rVV10 points that settle a minimum, and its search for lower states, in the DFT code, 2 runs (51 atoms): 164 to 474 s each on 16 vCPUs (Intel Xeon, Intel Xeon 6975P-C).", "r²SCAN+rVV10 points that settle a saddle, and its search for lower states, in the DFT code, 4 runs (51 atoms): 136 to 675 s each on 16 vCPUs (AMD EPYC, Intel Xeon 6975P-C).", "r²SCAN+rVV10 single point of a clean slab, with the search for lower states, in the DFT code (50 atoms): 35 s on 16 vCPUs (AMD EPYC).", "r²SCAN+rVV10 states of a free atom in the DFT code (1 atoms): 152 s on 8 vCPUs (AMD EPYC).", "r²SCAN+rVV10 single point of a clean slab, for its band edges, in the DFT code (50 atoms): 6 s on one H200.", "r²SCAN+rVV10 single points for the adatom's vibrations in the DFT code, 2 runs (51 atoms): 132 to 160 s each on 16 vCPUs (AMD EPYC, Intel Xeon).", "rev-vdW-DF2 scan of a sheet's lattice constant in the DFT code (2 atoms): 8 s on 8 vCPUs (AMD EPYC).", "rev-vdW-DF2 relaxation of a clean slab, 2 runs (50 atoms): 7 to 60 s each on 16 vCPUs (AMD EPYC).", "rev-vdW-DF2 single point of a clean slab, with the search for lower states, in the DFT code (50 atoms): 23 s on 16 vCPUs (AMD EPYC).", "rev-vdW-DF2 states of a free atom in the DFT code (1 atoms): 67 s on 8 vCPUs (AMD EPYC).", "rev-vdW-DF2 points that settle a minimum, and its search for lower states, in the DFT code, 2 runs (51 atoms): 92 to 253 s each on 16 vCPUs (AMD EPYC, Intel Xeon).", "rev-vdW-DF2 points that settle a saddle, and its search for lower states, in the DFT code (51 atoms): 464 s on 16 vCPUs (Intel Xeon).", "PBEsol scan of a sheet's lattice constant in the DFT code (2 atoms): 7 s on 8 vCPUs (AMD EPYC).", "PBEsol relaxation of a clean slab, 2 runs (50 atoms): 7 to 28 s each on 16 vCPUs (AMD EPYC).", "PBEsol single point of a clean slab, with the search for lower states, in the DFT code (50 atoms): 20 s on 16 vCPUs (AMD EPYC).", "PBEsol states of a free atom in the DFT code (1 atoms): 52 s on 8 vCPUs (AMD EPYC).", "PBEsol points that settle a minimum, and its search for lower states, in the DFT code, 2 runs (51 atoms): 64 to 516 s each on 16 vCPUs (AMD EPYC, Intel Xeon).", "PBEsol points that settle a saddle, and its search for lower states, in the DFT code (51 atoms): 275 s on 16 vCPUs (Intel Xeon).", "HSE06+D3(BJ) single point of a clean slab, with the search for lower states, in the DFT code (50 atoms): 27 s on one H200.", "HSE06+D3(BJ) states of a free atom in the DFT code (1 atoms): 136 s on 8 vCPUs (AMD EPYC).", "HSE06+D3(BJ) single point of a clean slab, for its band edges, in the DFT code (50 atoms): 14 s on one H200.", "HSE06+D3(BJ) single points, with the search for lower states, in the DFT code (51 atoms): 996 s on 32 vCPUs (Intel Xeon)."]}